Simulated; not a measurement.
{"formula": "Ca4GaSn", "space_group": "C2/c", "property": "electric field gradients and quadrupole couplings", "method": {"name": "r²SCAN", "program": "dft", "known_error": "In our tests on 74 crystals, 83 quadrupole couplings of various elements lay typically 10% from the measured ones, and within 25% four times in five, though small ones can be far off."}, "notes": ["The gradients are for atoms at rest. Vzz is the tensor's principal value of largest size. A coupling is the size of eQVzz/h, for the isotope's tabulated quadrupole moment Q (Stone, IAEA, INDC(NDS)-0833, 2021). A site's number counts its element's sites in the structure's order.", "Spin–orbit coupling is left out, which can move the gradients at and beside Sn. In our tests it moved some heavy elements' by next to nothing, and Bi's in Bi₂Se₃ by over half."], "caution": "Some of these results are doubtful; see the notes after them.", "values": {"sites": {"Ca1": {"Vzz_1e21_V_per_m2": -2.64, "asymmetry": 0.48, "isotope": "43Ca", "quadrupole_coupling_size_MHz": 2.61, "highest_NQR_line_MHz": 0.545}, "Ca2": {"Vzz_1e21_V_per_m2": -3.13, "asymmetry": 0.86, "isotope": "43Ca", "quadrupole_coupling_size_MHz": 3.09, "highest_NQR_line_MHz": 0.61}, "Ga": {"Vzz_1e21_V_per_m2": 8.79, "asymmetry": 0.53, "Vzz_axis": "along c (towards a neighbouring Ga)", "isotope": "69Ga", "quadrupole_coupling_size_MHz": 36.3, "highest_NQR_line_MHz": 19.0}, "Sn": {"Vzz_1e21_V_per_m2": 13.6, "asymmetry": 0.33}}}, "structure": {"cell": {"a": 9.783, "b": 14.162, "c": 6.63, "beta": 120.02}, "sites": [["Ca", "8f", 0.1225, 0.1716, 0.0795], ["Ca", "8f", 0.2041, 0.4426, 0.2791], ["Ga", "4e", 0, 0.0092, 0.25], ["Sn", "4e", 0, 0.6399, 0.25]], "relaxed_in": "r²SCAN", "starting_structure": "a calculated one from the Alexandria database"}, "ground_state": {"method": "r²SCAN", "program": "dft", "energy_above_hull_meV_per_atom": 58, "magnetic_order": "none"}, "notes_on_the_results": {"notes": ["At Ga, a coarser mesh of k-points changes the gradient by 5%.", "By Löwdin's projections, Ga's p orbital along the axis of Vzz holds 0.71 electrons, and the two across it 1.11 each on average. These counts move charge from anions to cations, so they compare only between sites with like neighbours, and to about 0.03 electron. In our tests such counts followed large changes of a gradient, but not always those of about 10%.", "At Ca1, Ca2 and Sn, a coarser mesh of k-points may change the gradient by up to a quarter, or by 0.04 × 10²¹ V/m² where it is small.", "Where the asymmetry is near 1, Vzz's sign and axis say little."]}, "run_times": {"this_property": ["r²SCAN single point with electric field gradients, 2 runs (12 atoms): 18 s (240 k-points) and 30 s (480 k-points) on 16 vCPUs (AMD EPYC).", "r²SCAN single point (12 atoms, 240 k-points): 12 s on 16 vCPUs (AMD EPYC).", "Together these used 16 vCPU-minutes."]}}